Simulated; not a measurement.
{"formula": "Al2PuCl8", "space_group": "C2/c", "property": "electric field gradients and quadrupole couplings", "method": {"name": "r²SCAN+rVV10", "program": "dft", "known_error": "In our tests on 74 crystals, none a known magnet or with a U, 83 quadrupole couplings lay typically 10% from the measured ones, but small ones can be far off, and in four salts with nearly degenerate d orbitals Fe's Mössbauer splittings were mostly 1.6 to 3 times too large."}, "notes": ["The gradients are for atoms at rest. Vzz is the tensor's principal value of largest size. A coupling is the size of eQVzz/h, for the isotope's tabulated quadrupole moment Q (Stone, IAEA, INDC(NDS)-0833, 2021). A site's number counts its element's sites in the structure's order.", "Spin–orbit coupling is left out, which can move the gradients at and beside Pu. In our tests it moved some heavy elements' by next to nothing, and Bi's in Bi₂Se₃ by over half.", "The gradients are those of the magnetic state, whose order, uneven filling of the orbitals or slight distortion can give a site a gradient or an asymmetry that the structure's symmetry forbids. Where it makes a site's atoms differ, the largest is given. An NQR line leaves out the hyperfine field of that order, which would split it.", "The remaining notes are on the crystal's structure and ground state.", "A partly filled 5f shell has several states in r²SCAN, and a calculation can end in one that is up to 0.1 eV per atom above the lowest, with another gap and another ranking of the magnetic orders.", "r²SCAN puts the filled 5f levels of plutonium too high and the empty ones too low, so the real gap may be much wider than r²SCAN's, as it was by 1.5 to 2 eV in our tests of three dioxides.", "The ground state's two gaps alone don't show whether spin–orbit coupling has inverted the bands.", "With spin–orbit coupling a gap in r²SCAN+rVV10 is usually too narrow, unless the bands are inverted, so it needn't be nearer the real one than the gap without.", "r²SCAN+rVV10 can choose the wrong magnetic order, or give one to a crystal that really has none."], "caution": "Some of these results are doubtful; see the notes after them.", "structure": {"cell": {"a": 16.096, "b": 9.225, "c": 10.463, "beta": 129.39}, "sites": [["Al", "8f", 0.0965, 0.2667, 0.055], ["Pu", "4e", 0, 0.0364, 0.25], ["Cl", "8f", 0.0649, 0.1705, 0.6005], ["Cl", "8f", 0.1074, 0.4747, -0.012], ["Cl", "8f", 0.1467, 0.2535, 0.3011], ["Cl", "8f", 0.1882, 0.1095, 1.0363]], "relaxed_in": "r²SCAN+rVV10", "starting_structure": "a calculated one from the Alexandria database"}, "values": {"sites": {"Al": {"Vzz_1e21_V_per_m2": -2.05, "asymmetry": 0.57, "isotope": "27Al", "quadrupole_coupling_size_MHz": 7.27, "highest_NQR_line_MHz": 2.06}, "Pu": {"Vzz_1e21_V_per_m2": null}, "Cl1": {"Vzz_1e21_V_per_m2": 8.65, "asymmetry": 0.54, "Vzz_axis": "towards a neighbouring Al", "isotope": "35Cl", "quadrupole_coupling_size_MHz": 17.1, "highest_NQR_line_MHz": 8.96}, "Cl2": {"Vzz_1e21_V_per_m2": 12.9, "asymmetry": 0.11, "Vzz_axis": "towards a neighbouring Al", "isotope": "35Cl", "quadrupole_coupling_size_MHz": 25.4, "highest_NQR_line_MHz": 12.7}, "Cl3": {"Vzz_1e21_V_per_m2": 10.0, "asymmetry": 0.5, "Vzz_axis": "towards a neighbouring Al", "isotope": "35Cl", "quadrupole_coupling_size_MHz": 19.8, "highest_NQR_line_MHz": 10.3}, "Cl4": {"Vzz_1e21_V_per_m2": 10.3, "asymmetry": 0.63, "Vzz_axis": "towards a neighbouring Al", "isotope": "35Cl", "quadrupole_coupling_size_MHz": 20.4, "highest_NQR_line_MHz": 10.9}}}, "ground_state": {"method": "r²SCAN+rVV10", "program": "dft", "energy_above_hull_meV_per_atom": 82, "magnetic_order": "ferromagnetic", "kind_of_order_is_decided_in_this_method": false}, "notes_on_the_results": {"notes": ["In 10²¹ V/m², Vzz comes out as −11.3 (asymmetry 0.97) at Pu. That isn't given as a value, since the f shell may be partly filled, and this calculation can't be relied on for which of its orbitals are filled.", "By Löwdin's projections, Cl2's p orbital along the axis of Vzz holds 1.68 electrons, and the two across it 1.89 each on average; Cl3's p orbital along the axis of Vzz holds 1.68 electrons, and the two across it 1.85 each on average; Cl4's p orbital along the axis of Vzz holds 1.68 electrons, and the two across it 1.86 each on average. These counts move charge from anions to cations, so they compare only between sites with like neighbours, and to about 0.03 electron. In our tests such counts followed large changes of a gradient, but not always those of about 10%.", "Where the asymmetry is near 1, Vzz's sign and axis say little.", "The remaining notes are on the crystal's structure and ground state.", "The ground state's moments on plutonium are the spins alone, without the orbital moments that spin–orbit coupling brings. The real moments on plutonium, and their order, may be quite different, or they may vanish.", "The magnetic order is undecided, since the lowest states are too close to rank with confidence."]}, "run_times": {"this_property": ["r²SCAN+rVV10 single point with electric field gradients (22 atoms, 4×4×4 k-mesh, spin-polarised): 3.0 min on 16 vCPUs (AMD EPYC).", "r²SCAN+rVV10 single point (22 atoms, 4×4×4 k-mesh, spin-polarised): 3.4 min on 16 vCPUs (AMD EPYC).", "Together these used 1.7 vCPU-hours."]}}